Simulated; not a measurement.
{"formula": "SrSO4", "space_group": "Pnma", "property": "relaxed structure and ground state", "method": {"name": "rev-vdW-DF2", "program": "VASP 6.6.1", "in_general": "The crystal is relaxed with density functional theory in VASP, a plane-wave PAW code, using rev-vdW-DF2, a nonlocal van der Waals functional, with spin. DFT starts from a learned potential's guess (PET-MAD or PET-OMat) where that lies near the starting structure, and from the starting structure too where the guess goes far. A few collinear magnetic orders are tried wherever a moment survives, and the relaxation keeps the starting symmetry unless such an order lowers it. All this is at 0 K, for perfectly ordered crystals, without zero-point energy, spin–orbit coupling or a Hubbard U. VASP gives the energies, forces and stresses, and our own optimiser moves the atoms and the cell, with the stress corrected for the finite cutoff."}, "values": {"volume_Å3_per_atom": 12.86, "density_g_per_cm3": 3.95, "formation_energy_eV_per_atom": -2.34, "band_gap_eV": 6.06, "least_direct_gap_eV": 6.12, "magnetic_order": "none"}, "structure": {"cell": {"a": 8.367, "b": 5.357, "c": 6.888}, "sites": [["Sr", "4c", 0.1834, 0.25, 0.1575], ["S", "4c", 0.0632, 0.25, 0.6843], ["O", "4c", 0.1971, 0.25, 0.5417], ["O", "4c", 0.405, 0.25, 0.9104], ["O", "8d", 0.0784, 0.0231, 0.8118]], "relaxed_in": "rev-vdW-DF2", "starting_structure": "a measured one from the Crystallography Open Database", "before_relaxation": {"space_group": "Pnma", "cell": {"a": 8.355, "b": 5.346, "c": 6.867}, "sites": [["Sr", "4c", 0.1839, 0.25, 0.1582], ["S", "4c", 0.062, 0.25, 0.685], ["O", "4c", 0.1929, 0.25, 0.5418], ["O", "4c", 0.4048, 0.25, 0.9077], ["O", "8d", 0.0778, 0.0256, 0.8107]]}}, "measured": ["Measured at an unlisted temperature: a = 8.355 Å, b = 5.346 Å and c = 6.867 Å (Jacobsen et al., The Canadian Mineralogist 36, 1053, 1998; COD 9004483). The relaxed volume is 0.7% larger. In the measured cell, the relaxed fractional coordinates put every atom within 0.04 Å of its measured place."], "notes_on_the_results": {"notes": ["Relaxed SrSO₄: space group Pnma, 24 atoms in the primitive cell, 12.86 Å³ per atom, 3.95 g/cm³", "Neighbours: Sr has 10 O at 2.52 to 2.97 Å [2 more O at 3.28 Å]. S has 4 O (1 at 1.48, 1 at 1.49 and 2 at 1.50 Å). O1 has 1 S at 1.49 Å and 3 Sr (1 at 2.65 and 2 at 2.97 Å). O2 has 1 S at 1.48 Å and 1 Sr at 2.52 Å. O3 has 1 S at 1.50 Å and 3 Sr (1 at 2.64, 1 at 2.69 and 1 at 2.81 Å).", "Formation energy: −2.340 eV per atom, from fcc Sr (space group Fm-3m), orthorhombic S₈ (space group Fddd) and O₂ molecules.", "Magnetism: no moments survive from a start with parallel spins.", "Band gap (rev-vdW-DF2): 6.06 eV, indirect, from a point near k = (0, 0, 0.3) to Γ. At their nearest, the two edges' k-points lie 0.27 Å⁻¹ apart. The least direct gap is 6.12 eV, at Γ. Here k is in the reciprocal axes of the conventional cell."]}, "run_times": {"this_calculation": ["VASP, rev-vdW-DF2 single point, 2 runs (24 atoms): 1.8 min (24 k-points, spin-polarised, light settings) and 1.9 min (72 k-points) on 32 vCPUs (AMD EPYC).", "The learned potential PET-OMat, finite-difference Hessian to precondition DFT's relaxation (24 atoms): 9 s on 4 vCPUs (AMD EPYC).", "VASP, rev-vdW-DF2 relaxation (24 atoms, 24 k-points, 3 steps): 3.0 min on 32 vCPUs (AMD EPYC).", "VASP, rev-vdW-DF2 single point with band energies (24 atoms, 36 k-points, bands at 94 k-points): 4.0 min on 32 vCPUs (AMD EPYC).", "Together these used 5.7 vCPU-hours."]}}